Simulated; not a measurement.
{"formula": "Zr2CoGa3", "space_group": "Cm", "property": "Bader charges", "method": {"name": "r²SCAN, with Bader's analysis of the density", "program": "our DFT code", "known_error": "In our tests on over 100 crystals, our DFT code's and VASP's mean charges of an element differed by 0.01 e in the median, and by about 0.3 e at most, in perchlorates, where our DFT code's match a calculation with all the electrons."}, "notes": ["Sites are numbered by element in the order of the structure's list, and are given only where an element's atoms differ by 0.05 e or more.", "A Bader charge is not an oxidation state: in a salt it's usually smaller, and in an alloy it also counts how the atoms share the space.", "Our own script averages the atoms' charges, and gives any maximum of the density on a bond between two like atoms of a non-metal or metalloid to those atoms.", "Electrons between the atoms, as in an electride, count as an atom's unless the density has a maximum there.", "The remaining notes are on the crystal's structure and ground state.", "r²SCAN puts the magnetic metals Cr, Fe and Co too low in energy beside many of their compounds, so one that has been made can seem unstable, most of all where that element is among its competing phases.", "A non-collinear magnetic order, of which none was calculated, may be lower.", "r²SCAN can give a metal moments that are too large, or that the real one lacks, and can choose the wrong order."], "caution": "The crystal's structure or ground state is in some doubt; see the notes after the results.", "structure": {"cell": {"a": 9.831, "b": 4.137, "c": 6.514, "beta": 131.06}, "sites": [["Zr", "2a", 0, 0, 0], ["Zr", "2a", 0.0829, 0, 0.5863], ["Co", "2a", 0.3759, 0, 0.5966], ["Ga", "2a", 0.3778, 0, 0.1887], ["Ga", "2a", 0.6932, 0, 0.9714], ["Ga", "2a", 0.7144, 0, 0.4246]], "relaxed_in": "r²SCAN", "starting_structure": "a calculated one from the Materials Project"}, "values": {"mean_charges_e": {"Zr": 1.43, "Co": -0.81, "Ga": -0.68}, "charges_of_unlike_sites_e": {"Ga1": -0.72, "Ga2": -0.73, "Ga3": -0.6}, "mean_basin_volumes_Å3": {"Zr": 15.0, "Co": 16.3, "Ga": 17.8}}, "ground_state": {"method": "r²SCAN", "program": "our DFT code", "energy_above_hull_meV_per_atom": 50, "magnetic_order": "antiferromagnetic"}, "notes_on_the_results": {"notes": ["The remaining notes are on the crystal's structure and ground state.", "Learned potentials relaxed some other structures of this formula and put them higher, and DFT didn't calculate them, so one may still be lower.", "In its magnetic order, a distortion shifts atoms by up to 0.01 Å, which is averaged out in the structure that is given."]}, "run_times": {"this_property": ["Our DFT code, r²SCAN single point with Bader charges (24 atoms, 288 k-points, spin-polarised): 2.5 min on 16 vCPUs (AMD EPYC)."]}}